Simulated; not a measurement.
{"formula": "Sc6Co2Rh", "space_group": "Immm", "property": "orbital make-up of the electronic states", "method": {"name": "r²SCAN, with Löwdin's projections of the states", "program": "our DFT code", "known_error": "In our tests on 61 crystals, our DFT code and VASP agreed within 0.05 eV on a centre and 1 point on a share nine times in ten, but another choice of orbitals often changes a share by 10 to 60% of itself, and typically moves a centre by 0.1 eV, or by 0.3 for an early metal's d and 0.7 for a metal's p."}, "notes": ["Our DFT code projects the states on free atoms' orbitals, made orthogonal by Löwdin's method, and our own script averages over energy, so counts and shares are approximate.", "The remaining notes are on the crystal's structure and ground state.", "r²SCAN puts the magnetic metals Cr, Fe and Co too low in energy beside many of their compounds, so one that has been made can seem unstable, most of all where that element is among its competing phases.", "r²SCAN can give a metal moments that are too large, or that the real one lacks, and can choose the wrong order."], "structure": {"cell": {"a": 8.623, "b": 8.91, "c": 8.791}, "sites": [["Sc", "8l", 0, 0.1938, 0.1738], ["Sc", "8m", 0.308, 0, 0.2587], ["Sc", "8n", 0.3204, 0.2604, 0], ["Co", "4e", 0.1535, 0, 0], ["Co", "4i", 0, 0, 0.3803], ["Rh", "2b", 0, 0.5, 0.5], ["Rh", "2d", 0.5, 0, 0.5]], "relaxed_in": "r²SCAN", "starting_structure": "a calculated one from the Alexandria database"}, "values": {"filled_shells": null, "shares_at_the_fermi_level_percent": null}, "ground_state": {"method": "r²SCAN", "program": "our DFT code", "energy_above_hull_meV_per_atom": 41, "magnetic_order": "antiferromagnetic"}, "notes_on_the_results": {"notes": ["A run for this analysis departs from the ground state's: a moment differs by 0.40 μB. So one of the two isn't converged, or they are in different states. For that reason its figures, which follow, don't count as the crystal's values. Filled states per atom, of the shells that this analysis covers, with their centre, and in brackets their mean energies around the 10% and the 90% mark: Sc 3d, 1.9 electrons at −1.52 eV (−3.14 to −0.20); Co 3d, 8.0 electrons at −1.71 eV (−2.87 to −0.73); Rh 4d, 8.4 electrons at −2.66 eV (−3.29 to −1.69). Energies are from the Fermi level, and states are counted down to −12 eV, or −17 for Sc 3d. A shell may have gaps between its marks, and a little weight in a distant band can pull either one far out. The d shell of Sc is wide enough to take in part of its neighbours' states, so its count can be too high.", "A run for this analysis departs from the ground state's: a moment differs by 0.40 μB. So one of the two isn't converged, or they are in different states. For that reason its figures, which follow, don't count as the crystal's values. States at the Fermi level, per eV and per atom of each element: Sc 3d 0.678, Co 3d 0.417 and Rh 4d 0.108. So the states there are 67% Sc 3d, 14% Co 3d, 2% Rh 4d and 18% in other orbitals. The d shell of Sc is wide enough to take in part of its neighbours' states, so its share can be too high. All the states, of both spins, per eV and atom: 0.676 at the Fermi level. Below it they average 0.940 over 0.3 eV and 1.055 over 1.5 eV, and above it 0.871 and 1.017. Within 1.5 eV of the Fermi level, and averaged over about 0.1 eV, that density is highest (1.90) at the upper end of that range. It is lowest (0.68) at the Fermi level."]}, "run_times": {"this_property": ["Our DFT code, r²SCAN single point with density of states, 2 runs (36 atoms, 8×8×8 k-mesh for the density of states, spin-polarised): 6.1 min (4×4×4 k-mesh) and 18 min (252 k-points) on 16 vCPUs (AMD EPYC)."]}}